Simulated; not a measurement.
{"material": "amorphous Al₀.₉Si₀.₁O₁.₅₅ on GaN", "family": "amorphous insulators on GaN and silicon carbide", "design": {"channel": "GaN", "host": "Al", "guest": "Si", "share": 0.1, "nitrogen": 0}, "what": "one periodic stack of amorphous Al₀.₉Si₀.₁O₁.₅₅ and GaN(0001), with two interfaces", "formula": "Al46Ga120H18N120O88Si5", "method": "Quenched from the melt with the learned potential PET-MAD, and partly relaxed in r²SCAN with the channel's inner planes held. The barriers use this stack's line-up, HSE06 edges for the channel, and dielectric-dependent PBE0 edges for the vibrating glass. The channel is two mirrored halves, whose backs are capped with hydrogen and face each other across a gap.", "check_against_measurements": {"summary": "Barriers for holes were compared with 18 photoemission values from three groups, mostly of simple oxides on GaN. A change of insulator within one group's values was 0.63 eV off, against 1.03 eV for predicting no change, but among the metal oxides alone it was hardly better than predicting no change. Barriers for electrons failed the same check (1.6 eV off, no better than no change), and oxynitrides, the interface's own dipole and the other properties are unchecked.", "properties": {"barrier for holes": {"bar": "missed, with an error in a change of 0.63 eV, where 0.5 was allowed and predicting no change gives 1.03", "least_change_taken_as_resolved": "0.65 eV"}}, "failed": {"barrier for electrons": "an error in a change of 1.63 eV, against a bar of 0.50 and 1.60 for predicting no change"}}, "caveats": ["The hybrid's gaps of these glasses can miss those of real films by about 2 eV either way. Silica's is 9.9 eV against a measured 8.9 (Afanas'ev and Stesmans, 2000), and MgO's barriers on GaN are 2.3 eV for holes and 0.1 for electrons, against a measured 1.2 and 2.8 (Supardan and colleagues, 2019)."], "caution": "Some of these results are doubtful; see the notes after them.", "against_photoemission": "This very pair wasn't compared. In the check's Al₂O₃ on GaN, the insulator's conduction edge over the channel's valence edge is 0.13 eV above the median of 3 series of measurements (whose values span 0.8 eV), and the barrier for holes is within 0.1 eV of the median of 2 series of measurements (whose values span 0.8 eV). This design may miss by another amount.", "quench_ps": 13.8, "barriers_ev": {"electrons": 2.505, "holes": 1.844}, "r2scan_gap_at_one_k_point_ev": 1.94, "largest_force_left_ev_angstrom": 0.05, "structure_from_learned_potential": {"lattice_angstrom": [[9.567, 5.524, 0.0], [-9.567, 5.524, 0.0], [0.0, 0.0, 45.427]], "sites_fractional": [["Ga", 0.995, 0.503, 0.6158], ["Ga", 0.1592, 0.8391, 0.6184], ["Ga", 0.9957, 0.0042, 0.6154], ["Ga", 0.1669, 0.3327, 0.6151], ["Ga", 0.3261, 0.6647, 0.6173], ["Ga", 0.3285, 0.1662, 0.6166], ["Ga", 0.498, 0.4964, 0.6164], ["Ga", 0.6612, 0.8281, 0.6175], ["Ga", 0.4999, 0.9953, 0.6181], ["Ga", 0.6663, 0.3345, 0.6172], ["Ga", 0.8327, 0.6738, 0.6187], ["Ga", 0.8313, 0.1705, 0.6161], ["N", 0.1635, 0.6724, 0.6042], ["N", 0.3337, 0.9994, 0.6049], ["N", 0.1642, 0.1659, 0.6014], ["N", 0.3329, 0.5016, 0.6036], ["N", 0.4947, 0.8284, 0.6033], ["N", 0.4981, 0.3295, 0.6029], ["N", 0.6634, 0.6631, 0.6032], ["N", 0.8247, 0.9992, 0.6034], ["N", 0.6626, 0.1659, 0.6039], ["N", 0.8289, 0.5045, 0.6034], ["N", 0.9956, 0.8367, 0.6025], ["N", 0.0008, 0.3373, 0.6025], ["Ga", 0.1666, 0.668, 0.5606], ["Ga", 0.3335, 0.9996, 0.5611], ["Ga", 0.1665, 0.1662, 0.5593], ["Ga", 0.3338, 0.5006, 0.5602], ["Ga", 0.4996, 0.8327, 0.5604], ["Ga", 0.5, 0.3327, 0.5602], ["Ga", 0.6669, 0.6662, 0.5605], ["Ga", 0.8318, 0.9995, 0.5603], ["Ga", 0.6657, 0.1664, 0.5605], ["Ga", 0.8324, 0.5011, 0.5604], ["Ga", 0.9993, 0.8331, 0.5601], ["Ga", 0.0003, 0.3339, 0.5598], ["N", 0.0, 0.5, 0.5464], ["N", 0.1667, 0.8333, 0.5464], ["N", 0.0, 0.0, 0.5464], ["N", 0.1667, 0.3333, 0.5464], ["N", 0.3333, 0.6667, 0.5464], ["N", 0.3333, 0.1667, 0.5464], ["N", 0.5, 0.5, 0.5464], ["N", 0.6667, 0.8333, 0.5464], ["N", 0.5, 0.0, 0.5464], ["N", 0.6667, 0.3333, 0.5464], ["N", 0.8333, 0.6667, 0.5464], ["N", 0.8333, 0.1667, 0.5464], ["Ga", 0.0, 0.5, 0.5033], ["Ga", 0.1667, 0.8333, 0.5033], ["Ga", 0.0, 0.0, 0.5033], ["Ga", 0.1667, 0.3333, 0.5033], ["Ga", 0.3333, 0.6667, 0.5033], ["Ga", 0.3333, 0.1667, 0.5033], ["Ga", 0.5, 0.5, 0.5033], ["Ga", 0.6667, 0.8333, 0.5033], ["Ga", 0.5, 0.0, 0.5033], ["Ga", 0.6667, 0.3333, 0.5033], ["Ga", 0.8333, 0.6667, 0.5033], ["Ga", 0.8333, 0.1667, 0.5033], ["N", 0.1667, 0.6667, 0.4892], ["N", 0.3333, 1.0, 0.4892], ["N", 0.1667, 0.1667, 0.4892], ["N", 0.3333, 0.5, 0.4892], ["N", 0.5, 0.8333, 0.4892], ["N", 0.5, 0.3333, 0.4892], ["N", 0.6667, 0.6667, 0.4892], ["N", 0.8333, 1.0, 0.4892], ["N", 0.6667, 0.1667, 0.4892], ["N", 0.8333, 0.5, 0.4892], ["N", 0.0, 0.8333, 0.4892], ["N", 1.0, 0.3333, 0.4892], ["Ga", 0.1667, 0.6667, 0.4461], ["Ga", 0.3333, 1.0, 0.4461], ["Ga", 0.1667, 0.1667, 0.4461], ["Ga", 0.3333, 0.5, 0.4461], ["Ga", 0.5, 0.8333, 0.4461], ["Ga", 0.5, 0.3333, 0.4461], ["Ga", 0.6667, 0.6667, 0.4461], ["Ga", 0.8333, 1.0, 0.4461], ["Ga", 0.6667, 0.1667, 0.4461], ["Ga", 0.8333, 0.5, 0.4461], ["Ga", 0.0, 0.8333, 0.4461], ["Ga", 1.0, 0.3333, 0.4461], ["N", 0.0, 0.5, 0.432], ["N", 0.1667, 0.8333, 0.432], ["N", 0.0, 0.0, 0.432], ["N", 0.1667, 0.3333, 0.432], ["N", 0.3333, 0.6667, 0.432], ["N", 0.3333, 0.1667, 0.432], ["N", 0.5, 0.5, 0.432], ["N", 0.6667, 0.8333, 0.432], ["N", 0.5, 0.0, 0.432], ["N", 0.6667, 0.3333, 0.432], ["N", 0.8333, 0.6667, 0.432], ["N", 0.8333, 0.1667, 0.432], ["Ga", 0.0, 0.5, 0.3889], ["Ga", 0.1667, 0.8333, 0.3889], ["Ga", 0.0, 0.0, 0.3889], ["Ga", 0.1667, 0.3333, 0.3889], ["Ga", 0.3333, 0.6667, 0.3889], ["Ga", 0.3333, 0.1667, 0.3889], ["Ga", 0.5, 0.5, 0.3889], ["Ga", 0.6667, 0.8333, 0.3889], ["Ga", 0.5, 0.0, 0.3889], ["Ga", 0.6667, 0.3333, 0.3889], ["Ga", 0.8333, 0.6667, 0.3889], ["Ga", 0.8333, 0.1667, 0.3889], ["N", 0.1667, 0.6667, 0.3749], ["N", 0.3333, 1.0, 0.3749], ["N", 0.1667, 0.1667, 0.3749], ["N", 0.3333, 0.5, 0.3749], ["N", 0.5, 0.8333, 0.3749], ["N", 0.5, 0.3333, 0.3749], ["N", 0.6667, 0.6667, 0.3749], ["N", 0.8333, 1.0, 0.3749], ["N", 0.6667, 0.1667, 0.3749], ["N", 0.8333, 0.5, 0.3749], ["N", 0.0, 0.8333, 0.3749], ["N", 1.0, 0.3333, 0.3749], ["H", 0.3333, 1.0, 0.3524], ["H", 0.1667, 0.1667, 0.3524], ["H", 0.3333, 0.5, 0.3524], ["H", 0.5, 0.8333, 0.3524], ["H", 0.6667, 0.6667, 0.3524], ["H", 0.6667, 0.1667, 0.3524], ["H", 0.8333, 0.5, 0.3524], ["H", 0.0, 0.8333, 0.3524], ["H", 1.0, 0.3333, 0.3524], ["Ga", 0.0077, 0.5013, 0.0026], ["Ga", 0.1739, 0.8316, 0.9978], ["Ga", 0.0043, 0.0033, 0.9987], ["Ga", 0.1705, 0.3332, 0.001], ["Ga", 0.3402, 0.6683, 0.9989], ["Ga", 0.3424, 0.168, 0.9994], ["Ga", 0.5017, 0.5003, 0.0004], ["Ga", 0.6741, 0.8393, 0.9981], ["Ga", 0.5018, 0.0013, 0.999], ["Ga", 0.6736, 0.341, 0.9992], ["Ga", 0.8392, 0.67, 0.0017], ["Ga", 0.8334, 0.167, 0.0014], ["N", 0.1741, 0.6679, 0.0145], ["N", 0.335, 0.9974, 0.0136], ["N", 0.1733, 0.1676, 0.0132], ["N", 0.3363, 0.5009, 0.0143], ["N", 0.506, 0.8351, 0.0134], ["N", 0.5082, 0.3391, 0.0147], ["N", 0.6686, 0.6696, 0.013], ["N", 0.8376, 0.0025, 0.0146], ["N", 0.6662, 0.1708, 0.0133], ["N", 0.8396, 0.5015, 0.0147], ["N", 0.0091, 0.8378, 0.0131], ["N", 0.0029, 0.3316, 0.0151], ["Ga", 0.1685, 0.6678, 0.0571], ["Ga", 0.3333, 0.9992, 0.0565], ["Ga", 0.1676, 0.1664, 0.0565], ["Ga", 0.3337, 0.5006, 0.0571], ["Ga", 0.501, 0.8334, 0.0564], ["Ga", 0.5011, 0.3341, 0.0571], ["Ga", 0.6664, 0.6675, 0.0567], ["Ga", 0.8338, 0.9998, 0.0571], ["Ga", 0.6659, 0.1671, 0.0567], ["Ga", 0.8335, 0.4995, 0.0575], ["Ga", 0.0025, 0.8349, 0.0565], ["Ga", 0.0004, 0.3328, 0.0577], ["N", 0.0, 0.5, 0.0713], ["N", 0.1667, 0.8333, 0.0713], ["N", 0.0, 0.0, 0.0713], ["N", 0.1667, 0.3333, 0.0713], ["N", 0.3333, 0.6667, 0.0713], ["N", 0.3333, 0.1667, 0.0713], ["N", 0.5, 0.5, 0.0713], ["N", 0.6667, 0.8333, 0.0713], ["N", 0.5, 0.0, 0.0713], ["N", 0.6667, 0.3333, 0.0713], ["N", 0.8333, 0.6667, 0.0713], ["N", 0.8333, 0.1667, 0.0713], ["Ga", 0.0, 0.5, 0.1143], ["Ga", 0.1667, 0.8333, 0.1143], ["Ga", 0.0, 0.0, 0.1143], ["Ga", 0.1667, 0.3333, 0.1143], ["Ga", 0.3333, 0.6667, 0.1143], ["Ga", 0.3333, 0.1667, 0.1143], ["Ga", 0.5, 0.5, 0.1143], ["Ga", 0.6667, 0.8333, 0.1143], ["Ga", 0.5, 0.0, 0.1143], ["Ga", 0.6667, 0.3333, 0.1143], ["Ga", 0.8333, 0.6667, 0.1143], ["Ga", 0.8333, 0.1667, 0.1143], ["N", 0.1667, 0.6667, 0.1284], ["N", 0.3333, 1.0, 0.1284], ["N", 0.1667, 0.1667, 0.1284], ["N", 0.3333, 0.5, 0.1284], ["N", 0.5, 0.8333, 0.1284], ["N", 0.5, 0.3333, 0.1284], ["N", 0.6667, 0.6667, 0.1284], ["N", 0.8333, 1.0, 0.1284], ["N", 0.6667, 0.1667, 0.1284], ["N", 0.8333, 0.5, 0.1284], ["N", 0.0, 0.8333, 0.1284], ["N", 1.0, 0.3333, 0.1284], ["Ga", 0.1667, 0.6667, 0.1715], ["Ga", 0.3333, 1.0, 0.1715], ["Ga", 0.1667, 0.1667, 0.1715], ["Ga", 0.3333, 0.5, 0.1715], ["Ga", 0.5, 0.8333, 0.1715], ["Ga", 0.5, 0.3333, 0.1715], ["Ga", 0.6667, 0.6667, 0.1715], ["Ga", 0.8333, 1.0, 0.1715], ["Ga", 0.6667, 0.1667, 0.1715], ["Ga", 0.8333, 0.5, 0.1715], ["Ga", 0.0, 0.8333, 0.1715], ["Ga", 1.0, 0.3333, 0.1715], ["N", 0.0, 0.5, 0.1856], ["N", 0.1667, 0.8333, 0.1856], ["N", 0.0, 0.0, 0.1856], ["N", 0.1667, 0.3333, 0.1856], ["N", 0.3333, 0.6667, 0.1856], ["N", 0.3333, 0.1667, 0.1856], ["N", 0.5, 0.5, 0.1856], ["N", 0.6667, 0.8333, 0.1856], ["N", 0.5, 0.0, 0.1856], ["N", 0.6667, 0.3333, 0.1856], ["N", 0.8333, 0.6667, 0.1856], ["N", 0.8333, 0.1667, 0.1856], ["Ga", 0.0, 0.5, 0.2287], ["Ga", 0.1667, 0.8333, 0.2287], ["Ga", 0.0, 0.0, 0.2287], ["Ga", 0.1667, 0.3333, 0.2287], ["Ga", 0.3333, 0.6667, 0.2287], ["Ga", 0.3333, 0.1667, 0.2287], ["Ga", 0.5, 0.5, 0.2287], ["Ga", 0.6667, 0.8333, 0.2287], ["Ga", 0.5, 0.0, 0.2287], ["Ga", 0.6667, 0.3333, 0.2287], ["Ga", 0.8333, 0.6667, 0.2287], ["Ga", 0.8333, 0.1667, 0.2287], ["N", 0.1667, 0.6667, 0.2428], ["N", 0.3333, 1.0, 0.2428], ["N", 0.1667, 0.1667, 0.2428], ["N", 0.3333, 0.5, 0.2428], ["N", 0.5, 0.8333, 0.2428], ["N", 0.5, 0.3333, 0.2428], ["N", 0.6667, 0.6667, 0.2428], ["N", 0.8333, 1.0, 0.2428], ["N", 0.6667, 0.1667, 0.2428], ["N", 0.8333, 0.5, 0.2428], ["N", 0.0, 0.8333, 0.2428], ["N", 1.0, 0.3333, 0.2428], ["H", 0.3333, 1.0, 0.2652], ["H", 0.1667, 0.1667, 0.2652], ["H", 0.3333, 0.5, 0.2652], ["H", 0.5, 0.8333, 0.2652], ["H", 0.6667, 0.6667, 0.2652], ["H", 0.6667, 0.1667, 0.2652], ["H", 0.8333, 0.5, 0.2652], ["H", 0.0, 0.8333, 0.2652], ["H", 1.0, 0.3333, 0.2652], ["O", 0.3597, 0.6583, 0.9581], ["Si", 0.364, 0.734, 0.7765], ["Al", 0.7471, 0.4903, 0.7295], ["Al", 0.3221, 0.3296, 0.6768], ["O", 0.0014, 0.4034, 0.8116], ["Al", 0.9785, 0.3963, 0.7726], ["Al", 0.6943, 0.653, 0.7772], ["O", 0.4233, 0.4126, 0.7569], ["O", 0.6869, 0.9755, 0.8649], ["Al", 0.9774, 0.8851, 0.6763], ["Al", 0.8854, 0.0029, 0.7282], ["Al", 0.6908, 0.0695, 0.7783], ["O", 0.119, 0.9499, 0.8682], ["Al", 0.5826, 0.3949, 0.6789], ["O", 0.5328, 0.8728, 0.9137], ["Al", 0.6957, 0.7051, 0.6848], ["Al", 0.1818, 0.4781, 0.8222], ["O", 0.0592, 0.81, 0.7532], ["O", 0.4783, 0.2826, 0.9071], ["O", 0.0117, 0.9975, 0.827], ["O", 0.2187, 0.7856, 0.8588], ["O", 0.3086, 0.1674, 0.6572], ["O", 0.2477, 0.2557, 0.8684], ["O", 0.0398, 0.3919, 0.6925], ["O", 0.6112, 0.6907, 0.7497], ["O", 0.829, 0.6879, 0.8571], ["Al", 0.9951, 0.3275, 0.9479], ["Si", 0.5268, 0.0099, 0.6919], ["O", 0.1577, 0.685, 0.7059], ["O", 0.5157, 0.4506, 0.8534], ["Al", 0.8418, 0.3794, 0.831], ["Al", 0.5049, 0.3363, 0.9448], ["O", 0.8113, 0.2518, 0.7641], ["O", 0.9977, 0.0197, 0.7585], ["O", 0.2811, 0.4064, 0.708], ["O", 0.3048, 0.65, 0.6595], ["O", 0.4368, 0.0946, 0.8627], ["Al", 0.9152, 0.9692, 0.7947], ["Al", 0.513, 0.1398, 0.8995], ["O", 0.9947, 0.0162, 0.9588], ["O", 0.8507, 0.5331, 0.8141], ["O", 0.8229, 0.4001, 0.7134], ["O", 0.8453, 0.787, 0.7949], ["O", 0.5146, 0.9546, 0.6577], ["O", 0.5278, 0.8499, 0.7797], ["O", 0.0041, 0.3286, 0.9095], ["Al", 0.4134, 0.3709, 0.884], ["O", 0.2882, 0.4176, 0.8126], ["O", 0.483, 0.4491, 0.6564], ["O", 0.5154, 0.6421, 0.7001], ["O", 0.2677, 0.6687, 0.8064], ["O", 0.692, 0.5477, 0.699], ["Al", 0.2382, 0.8104, 0.8207], ["O", 0.429, 0.7526, 0.8626], ["O", 0.4374, 0.2466, 0.8064], ["O", 0.5557, 0.0771, 0.7556], ["O", 0.3985, 0.1812, 0.9621], ["Al", 0.3886, 0.0115, 0.7709], ["Al", 0.5784, 0.827, 0.7424], ["O", 0.4636, 0.4644, 0.9589], ["O", 0.6849, 0.3967, 0.9567], ["O", 0.1706, 0.3083, 0.6556], ["O", 0.2297, 0.6822, 0.9129], ["O", 0.8082, 0.0409, 0.803], ["O", 0.514, 0.8682, 0.7082], ["O", 0.2017, 0.7964, 0.9583], ["Al", 0.4346, 0.4012, 0.8144], ["O", 0.6243, 0.7246, 0.8845], ["O", 0.8488, 0.6714, 0.9623], ["O", 0.2961, 0.8233, 0.7609], ["O", 0.9832, 0.514, 0.656], ["Si", 0.7945, 0.5496, 0.9381], ["Al", 0.4731, 0.7471, 0.6774], ["Al", 0.1442, 0.3405, 0.8852], ["Al", 0.6699, 0.0256, 0.9373], ["O", 0.3056, 0.0946, 0.7521], ["O", 0.3648, 0.975, 0.8085], ["Al", 0.3294, 0.4933, 0.9444], ["Si", 0.5701, 0.8312, 0.8815], ["Al", 0.8502, 0.1752, 0.8907], ["O", 0.6868, 0.3432, 0.6586], ["O", 0.7144, 0.8836, 0.9579], ["O", 0.0709, 0.7816, 0.813], ["O", 0.8241, 0.0425, 0.9177], ["Al", 0.761, 0.7025, 0.8926], ["O", 0.3602, 0.9737, 0.9108], ["O", 0.1006, 0.3679, 0.7568], ["O", 0.8368, 0.8595, 0.7033], ["O", 0.6707, 0.1473, 0.7004], ["O", 0.0231, 0.5726, 0.7653], ["O", 0.641, 0.1253, 0.8128], ["O", 0.7385, 0.9863, 0.7458], ["Al", 0.6932, 0.2316, 0.7353], ["O", 0.6059, 0.5441, 0.8058], ["O", 0.8376, 0.2468, 0.8548], ["Al", 0.0898, 0.6404, 0.938], ["Al", 0.9854, 0.8279, 0.8405], ["O", 0.8624, 0.2112, 0.6561], ["Al", 0.6956, 0.5186, 0.8367], ["O", 0.8793, 0.8413, 0.9139], ["Al", 0.4276, 0.5374, 0.7332], ["O", 0.6095, 0.3282, 0.7427], ["O", 0.9826, 0.0284, 0.6557], ["Al", 0.2568, 0.0189, 0.6798], ["O", 0.133, 0.8785, 0.6573], ["Al", 0.8537, 0.3528, 0.6775], ["Al", 0.1337, 0.7104, 0.7415], ["O", 0.3155, 0.4371, 0.9068], ["Al", 0.1247, 0.9822, 0.7435], ["O", 0.1648, 0.3558, 0.9597], ["Al", 0.1093, 0.3367, 0.7213], ["O", 0.1725, 0.4911, 0.8615], ["O", 0.3587, 0.6388, 0.7495], ["O", 0.6766, 0.1555, 0.9087], ["O", 0.0242, 0.4918, 0.9618], ["O", 0.6712, 0.3431, 0.8424], ["Al", 0.4319, 0.276, 0.742], ["O", 0.687, 0.5482, 0.9138], ["O", 0.8393, 0.7299, 0.6578], ["Al", 0.2615, 0.6648, 0.8761], ["O", 0.3899, 0.0177, 0.6984], ["Si", 0.8612, 0.9386, 0.9374], ["Al", 0.3711, 0.8401, 0.9355], ["Al", 0.9447, 0.6684, 0.7849], ["Al", 0.099, 0.0979, 0.859], ["Al", 0.134, 0.5688, 0.6792], ["O", 0.4346, 0.2946, 0.7019], ["O", 0.5132, 0.9777, 0.9592], ["O", 0.6234, 0.7786, 0.6567], ["Al", 0.5175, 0.1766, 0.8282], ["O", 0.8001, 0.5997, 0.7587], ["O", 0.9314, 0.5779, 0.9197], ["O", 0.8318, 0.1906, 0.9612], ["O", 0.9991, 0.1655, 0.8729], ["Al", 0.7474, 0.0862, 0.8355], ["Al", 0.0006, 0.1904, 0.6704], ["O", 0.996, 0.1576, 0.7086], ["O", 0.1178, 0.9866, 0.7043], ["Al", 0.275, 0.9489, 0.8769]]}, "structure_after_r2scan": {"lattice_angstrom": [[9.567, 5.524, 0.0], [-9.567, 5.524, 0.0], [0.0, 0.0, 45.427]], "sites_fractional": [["Ga", 0.9929, 0.5013, 0.6163], ["Ga", 0.157, 0.8374, 0.6189], ["Ga", 0.994, 0.0028, 0.616], ["Ga", 0.1645, 0.3309, 0.6156], ["Ga", 0.3239, 0.663, 0.6178], ["Ga", 0.3261, 0.1642, 0.6171], ["Ga", 0.496, 0.4948, 0.617], ["Ga", 0.6588, 0.8262, 0.618], ["Ga", 0.4979, 0.9935, 0.6185], ["Ga", 0.664, 0.3329, 0.6177], ["Ga", 0.8306, 0.6724, 0.6192], ["Ga", 0.829, 0.1684, 0.6166], ["N", 0.1614, 0.6708, 0.6045], ["N", 0.3317, 0.9978, 0.6051], ["N", 0.1623, 0.1645, 0.6016], ["N", 0.3308, 0.4999, 0.6038], ["N", 0.4927, 0.8268, 0.6035], ["N", 0.496, 0.328, 0.6031], ["N", 0.6614, 0.6617, 0.6034], ["N", 0.8229, 0.9976, 0.6036], ["N", 0.6609, 0.1644, 0.6041], ["N", 0.827, 0.503, 0.6037], ["N", 0.9937, 0.8355, 0.6028], ["N", 0.9986, 0.3356, 0.6028], ["Ga", 0.1664, 0.668, 0.5609], ["Ga", 0.3333, 0.9995, 0.5613], ["Ga", 0.1663, 0.1661, 0.5596], ["Ga", 0.3336, 0.5005, 0.5605], ["Ga", 0.4993, 0.8325, 0.5607], ["Ga", 0.4998, 0.3325, 0.5604], ["Ga", 0.6667, 0.6661, 0.5607], ["Ga", 0.8316, 0.9994, 0.5605], ["Ga", 0.6656, 0.1663, 0.5607], ["Ga", 0.8321, 0.5011, 0.5607], ["Ga", 0.9991, 0.8332, 0.5604], ["Ga", 0.0002, 0.3338, 0.5601], ["N", 0.0, 0.5, 0.5464], ["N", 0.1667, 0.8333, 0.5464], ["N", 0.0, 0.0, 0.5464], ["N", 0.1667, 0.3333, 0.5464], ["N", 0.3333, 0.6667, 0.5464], ["N", 0.3333, 0.1667, 0.5464], ["N", 0.5, 0.5, 0.5464], ["N", 0.6667, 0.8333, 0.5464], ["N", 0.5, 0.0, 0.5464], ["N", 0.6667, 0.3333, 0.5464], ["N", 0.8333, 0.6667, 0.5464], ["N", 0.8333, 0.1667, 0.5464], ["Ga", 0.0, 0.5, 0.5033], ["Ga", 0.1667, 0.8333, 0.5033], ["Ga", 0.0, 0.0, 0.5033], ["Ga", 0.1667, 0.3333, 0.5033], ["Ga", 0.3333, 0.6667, 0.5033], ["Ga", 0.3333, 0.1667, 0.5033], ["Ga", 0.5, 0.5, 0.5033], ["Ga", 0.6667, 0.8333, 0.5033], ["Ga", 0.5, 0.0, 0.5033], ["Ga", 0.6667, 0.3333, 0.5033], ["Ga", 0.8333, 0.6667, 0.5033], ["Ga", 0.8333, 0.1667, 0.5033], ["N", 0.1667, 0.6667, 0.4892], ["N", 0.3333, 1.0, 0.4892], ["N", 0.1667, 0.1667, 0.4892], ["N", 0.3333, 0.5, 0.4892], ["N", 0.5, 0.8333, 0.4892], ["N", 0.5, 0.3333, 0.4892], ["N", 0.6667, 0.6667, 0.4892], ["N", 0.8333, 1.0, 0.4892], ["N", 0.6667, 0.1667, 0.4892], ["N", 0.8333, 0.5, 0.4892], ["N", 0.0, 0.8333, 0.4892], ["N", 1.0, 0.3333, 0.4892], ["Ga", 0.1667, 0.6667, 0.4461], ["Ga", 0.3333, 1.0, 0.4461], ["Ga", 0.1667, 0.1667, 0.4461], ["Ga", 0.3333, 0.5, 0.4461], ["Ga", 0.5, 0.8333, 0.4461], ["Ga", 0.5, 0.3333, 0.4461], ["Ga", 0.6667, 0.6667, 0.4461], ["Ga", 0.8333, 1.0, 0.4461], ["Ga", 0.6667, 0.1667, 0.4461], ["Ga", 0.8333, 0.5, 0.4461], ["Ga", 0.0, 0.8333, 0.4461], ["Ga", 1.0, 0.3333, 0.4461], ["N", 0.0, 0.5, 0.432], ["N", 0.1667, 0.8333, 0.432], ["N", 0.0, 0.0, 0.432], ["N", 0.1667, 0.3333, 0.432], ["N", 0.3333, 0.6667, 0.432], ["N", 0.3333, 0.1667, 0.432], ["N", 0.5, 0.5, 0.432], ["N", 0.6667, 0.8333, 0.432], ["N", 0.5, 0.0, 0.432], ["N", 0.6667, 0.3333, 0.432], ["N", 0.8333, 0.6667, 0.432], ["N", 0.8333, 0.1667, 0.432], ["Ga", 0.0, 0.5, 0.3889], ["Ga", 0.1667, 0.8333, 0.3889], ["Ga", 0.0, 0.0, 0.3889], ["Ga", 0.1667, 0.3333, 0.3889], ["Ga", 0.3333, 0.6667, 0.3889], ["Ga", 0.3333, 0.1667, 0.3889], ["Ga", 0.5, 0.5, 0.3889], ["Ga", 0.6667, 0.8333, 0.3889], ["Ga", 0.5, 0.0, 0.3889], ["Ga", 0.6667, 0.3333, 0.3889], ["Ga", 0.8333, 0.6667, 0.3889], ["Ga", 0.8333, 0.1667, 0.3889], ["N", 0.1667, 0.6667, 0.3749], ["N", 0.3333, 1.0, 0.3749], ["N", 0.1667, 0.1667, 0.3749], ["N", 0.3333, 0.5, 0.3749], ["N", 0.5, 0.8333, 0.3749], ["N", 0.5, 0.3333, 0.3749], ["N", 0.6667, 0.6667, 0.3749], ["N", 0.8333, 1.0, 0.3749], ["N", 0.6667, 0.1667, 0.3749], ["N", 0.8333, 0.5, 0.3749], ["N", 0.0, 0.8333, 0.3749], ["N", 1.0, 0.3333, 0.3749], ["H", 0.3333, 1.0, 0.3524], ["H", 0.1667, 0.1667, 0.3524], ["H", 0.3333, 0.5, 0.3524], ["H", 0.5, 0.8333, 0.3524], ["H", 0.6667, 0.6667, 0.3524], ["H", 0.6667, 0.1667, 0.3524], ["H", 0.8333, 0.5, 0.3524], ["H", 0.0, 0.8333, 0.3524], ["H", 1.0, 0.3333, 0.3524], ["Ga", 0.0083, 0.5016, 0.0027], ["Ga", 0.1742, 0.8314, 0.998], ["Ga", 0.0046, 0.0033, 0.9989], ["Ga", 0.1709, 0.3336, 0.0012], ["Ga", 0.3409, 0.6685, 0.9991], ["Ga", 0.3432, 0.1682, 0.9996], ["Ga", 0.5017, 0.5001, 0.0006], ["Ga", 0.6748, 0.8395, 0.9985], ["Ga", 0.5025, 0.0013, 0.9993], ["Ga", 0.6737, 0.3412, 0.9995], ["Ga", 0.8397, 0.6697, 0.0019], ["Ga", 0.834, 0.1674, 0.0017], ["N", 0.1747, 0.668, 0.0147], ["N", 0.3356, 0.9974, 0.0137], ["N", 0.1739, 0.168, 0.0132], ["N", 0.3368, 0.501, 0.0145], ["N", 0.5068, 0.8352, 0.0136], ["N", 0.5088, 0.3395, 0.015], ["N", 0.6692, 0.6696, 0.0131], ["N", 0.8384, 0.0029, 0.0148], ["N", 0.6668, 0.1709, 0.0135], ["N", 0.8403, 0.5015, 0.0149], ["N", 0.0095, 0.838, 0.0132], ["N", 0.0037, 0.3321, 0.0152], ["Ga", 0.1685, 0.6678, 0.0572], ["Ga", 0.3333, 0.9991, 0.0565], ["Ga", 0.1676, 0.1665, 0.0565], ["Ga", 0.3337, 0.5006, 0.0572], ["Ga", 0.5011, 0.8335, 0.0565], ["Ga", 0.5012, 0.3342, 0.0573], ["Ga", 0.6663, 0.6675, 0.0566], ["Ga", 0.8338, 0.9999, 0.0571], ["Ga", 0.6658, 0.1672, 0.0568], ["Ga", 0.8336, 0.4995, 0.0575], ["Ga", 0.0027, 0.8349, 0.0565], ["Ga", 0.0005, 0.3329, 0.0577], ["N", 0.0, 0.5, 0.0713], ["N", 0.1667, 0.8333, 0.0713], ["N", 0.0, 0.0, 0.0713], ["N", 0.1667, 0.3333, 0.0713], ["N", 0.3333, 0.6667, 0.0713], ["N", 0.3333, 0.1667, 0.0713], ["N", 0.5, 0.5, 0.0713], ["N", 0.6667, 0.8333, 0.0713], ["N", 0.5, 0.0, 0.0713], ["N", 0.6667, 0.3333, 0.0713], ["N", 0.8333, 0.6667, 0.0713], ["N", 0.8333, 0.1667, 0.0713], ["Ga", 0.0, 0.5, 0.1143], ["Ga", 0.1667, 0.8333, 0.1143], ["Ga", 0.0, 0.0, 0.1143], ["Ga", 0.1667, 0.3333, 0.1143], ["Ga", 0.3333, 0.6667, 0.1143], ["Ga", 0.3333, 0.1667, 0.1143], ["Ga", 0.5, 0.5, 0.1143], ["Ga", 0.6667, 0.8333, 0.1143], ["Ga", 0.5, 0.0, 0.1143], ["Ga", 0.6667, 0.3333, 0.1143], ["Ga", 0.8333, 0.6667, 0.1143], ["Ga", 0.8333, 0.1667, 0.1143], ["N", 0.1667, 0.6667, 0.1284], ["N", 0.3333, 1.0, 0.1284], ["N", 0.1667, 0.1667, 0.1284], ["N", 0.3333, 0.5, 0.1284], ["N", 0.5, 0.8333, 0.1284], ["N", 0.5, 0.3333, 0.1284], ["N", 0.6667, 0.6667, 0.1284], ["N", 0.8333, 1.0, 0.1284], ["N", 0.6667, 0.1667, 0.1284], ["N", 0.8333, 0.5, 0.1284], ["N", 0.0, 0.8333, 0.1284], ["N", 1.0, 0.3333, 0.1284], ["Ga", 0.1667, 0.6667, 0.1715], ["Ga", 0.3333, 1.0, 0.1715], ["Ga", 0.1667, 0.1667, 0.1715], ["Ga", 0.3333, 0.5, 0.1715], ["Ga", 0.5, 0.8333, 0.1715], ["Ga", 0.5, 0.3333, 0.1715], ["Ga", 0.6667, 0.6667, 0.1715], ["Ga", 0.8333, 1.0, 0.1715], ["Ga", 0.6667, 0.1667, 0.1715], ["Ga", 0.8333, 0.5, 0.1715], ["Ga", 0.0, 0.8333, 0.1715], ["Ga", 1.0, 0.3333, 0.1715], ["N", 0.0, 0.5, 0.1856], ["N", 0.1667, 0.8333, 0.1856], ["N", 0.0, 0.0, 0.1856], ["N", 0.1667, 0.3333, 0.1856], ["N", 0.3333, 0.6667, 0.1856], ["N", 0.3333, 0.1667, 0.1856], ["N", 0.5, 0.5, 0.1856], ["N", 0.6667, 0.8333, 0.1856], ["N", 0.5, 0.0, 0.1856], ["N", 0.6667, 0.3333, 0.1856], ["N", 0.8333, 0.6667, 0.1856], ["N", 0.8333, 0.1667, 0.1856], ["Ga", 0.0, 0.5, 0.2287], ["Ga", 0.1667, 0.8333, 0.2287], ["Ga", 0.0, 0.0, 0.2287], ["Ga", 0.1667, 0.3333, 0.2287], ["Ga", 0.3333, 0.6667, 0.2287], ["Ga", 0.3333, 0.1667, 0.2287], ["Ga", 0.5, 0.5, 0.2287], ["Ga", 0.6667, 0.8333, 0.2287], ["Ga", 0.5, 0.0, 0.2287], ["Ga", 0.6667, 0.3333, 0.2287], ["Ga", 0.8333, 0.6667, 0.2287], ["Ga", 0.8333, 0.1667, 0.2287], ["N", 0.1667, 0.6667, 0.2428], ["N", 0.3333, 1.0, 0.2428], ["N", 0.1667, 0.1667, 0.2428], ["N", 0.3333, 0.5, 0.2428], ["N", 0.5, 0.8333, 0.2428], ["N", 0.5, 0.3333, 0.2428], ["N", 0.6667, 0.6667, 0.2428], ["N", 0.8333, 1.0, 0.2428], ["N", 0.6667, 0.1667, 0.2428], ["N", 0.8333, 0.5, 0.2428], ["N", 0.0, 0.8333, 0.2428], ["N", 1.0, 0.3333, 0.2428], ["H", 0.3333, 1.0, 0.2652], ["H", 0.1667, 0.1667, 0.2652], ["H", 0.3333, 0.5, 0.2652], ["H", 0.5, 0.8333, 0.2652], ["H", 0.6667, 0.6667, 0.2652], ["H", 0.6667, 0.1667, 0.2652], ["H", 0.8333, 0.5, 0.2652], ["H", 0.0, 0.8333, 0.2652], ["H", 1.0, 0.3333, 0.2652], ["O", 0.3605, 0.658, 0.9585], ["Si", 0.359, 0.7303, 0.7768], ["Al", 0.7431, 0.4862, 0.73], ["Al", 0.3183, 0.327, 0.6773], ["O", 0.9976, 0.4007, 0.8121], ["Al", 0.9728, 0.3921, 0.7732], ["Al", 0.6888, 0.6482, 0.7776], ["O", 0.42, 0.4097, 0.757], ["O", 0.688, 0.9733, 0.8656], ["Al", 0.9728, 0.8821, 0.6768], ["Al", 0.881, 0.9987, 0.7288], ["Al", 0.6849, 0.064, 0.779], ["O", 0.1162, 0.9472, 0.869], ["Al", 0.5782, 0.3905, 0.6795], ["O", 0.5333, 0.8715, 0.9142], ["Al", 0.6911, 0.7007, 0.6854], ["Al", 0.1784, 0.4757, 0.8224], ["O", 0.0543, 0.8061, 0.7539], ["O", 0.4777, 0.2812, 0.9075], ["O", 0.0069, 0.9927, 0.8277], ["O", 0.2157, 0.7831, 0.8594], ["O", 0.3035, 0.1638, 0.6574], ["O", 0.2457, 0.2522, 0.869], ["O", 0.0351, 0.3873, 0.6931], ["O", 0.6054, 0.6865, 0.7503], ["O", 0.8253, 0.6848, 0.8577], ["Al", 0.9952, 0.3278, 0.9478], ["Si", 0.5215, 0.0051, 0.6922], ["O", 0.1514, 0.68, 0.7065], ["O", 0.5132, 0.4479, 0.854], ["Al", 0.8384, 0.3772, 0.8316], ["Al", 0.5065, 0.3377, 0.9449], ["O", 0.8053, 0.2477, 0.7649], ["O", 0.9928, 0.015, 0.7591], ["O", 0.276, 0.4021, 0.7085], ["O", 0.3003, 0.6461, 0.66], ["O", 0.4344, 0.0927, 0.8632], ["Al", 0.9103, 0.9642, 0.7953], ["Al", 0.5118, 0.1382, 0.8998], ["O", 0.9941, 0.0145, 0.9591], ["O", 0.8468, 0.5303, 0.8148], ["O", 0.8181, 0.3953, 0.7138], ["O", 0.84, 0.7825, 0.7952], ["O", 0.5096, 0.9509, 0.658], ["O", 0.5231, 0.8456, 0.7801], ["O", 0.0037, 0.3274, 0.9096], ["Al", 0.4109, 0.3678, 0.8844], ["O", 0.2851, 0.4148, 0.8134], ["O", 0.4798, 0.4458, 0.6568], ["O", 0.5108, 0.6382, 0.7005], ["O", 0.2637, 0.6653, 0.8069], ["O", 0.6873, 0.5436, 0.6995], ["Al", 0.2334, 0.8068, 0.8211], ["O", 0.4279, 0.753, 0.863], ["O", 0.4336, 0.2435, 0.807], ["O", 0.5507, 0.0726, 0.7562], ["O", 0.4023, 0.1831, 0.9626], ["Al", 0.3837, 0.0078, 0.7714], ["Al", 0.5742, 0.8232, 0.7428], ["O", 0.4625, 0.4632, 0.9595], ["O", 0.6859, 0.3972, 0.9573], ["O", 0.1668, 0.3059, 0.6561], ["O", 0.2305, 0.6805, 0.9132], ["O", 0.8027, 0.0354, 0.8034], ["O", 0.5086, 0.8637, 0.7085], ["O", 0.202, 0.7951, 0.9586], ["Al", 0.4309, 0.3976, 0.8154], ["O", 0.6201, 0.7203, 0.8855], ["O", 0.853, 0.6699, 0.9627], ["O", 0.291, 0.8195, 0.7613], ["O", 0.9797, 0.5096, 0.6564], ["Si", 0.7957, 0.5484, 0.9384], ["Al", 0.469, 0.7429, 0.6779], ["Al", 0.1429, 0.338, 0.8851], ["Al", 0.6697, 0.025, 0.9373], ["O", 0.3007, 0.0909, 0.7526], ["O", 0.3591, 0.971, 0.809], ["Al", 0.3295, 0.4933, 0.9444], ["Si", 0.5691, 0.8293, 0.8819], ["Al", 0.8494, 0.1737, 0.8907], ["O", 0.6831, 0.3403, 0.659], ["O", 0.7149, 0.883, 0.9583], ["O", 0.0656, 0.7768, 0.8138], ["O", 0.8248, 0.0426, 0.9181], ["Al", 0.758, 0.6999, 0.8931], ["O", 0.3597, 0.9716, 0.9112], ["O", 0.0941, 0.3622, 0.7575], ["O", 0.8326, 0.8555, 0.7038], ["O", 0.6654, 0.1421, 0.7009], ["O", 0.0184, 0.5687, 0.766], ["O", 0.6347, 0.1184, 0.8136], ["O", 0.7338, 0.9824, 0.7461], ["Al", 0.6877, 0.2266, 0.7359], ["O", 0.6012, 0.5403, 0.8063], ["O", 0.8339, 0.2437, 0.8551], ["Al", 0.0902, 0.6403, 0.9379], ["Al", 0.9822, 0.8245, 0.8414], ["O", 0.8582, 0.2077, 0.6567], ["Al", 0.6919, 0.5148, 0.837], ["O", 0.877, 0.8385, 0.9144], ["Al", 0.4232, 0.5342, 0.7338], ["O", 0.6045, 0.3241, 0.7429], ["O", 0.9789, 0.0262, 0.6563], ["Al", 0.2521, 0.0158, 0.6803], ["O", 0.129, 0.8757, 0.6577], ["Al", 0.8493, 0.3489, 0.6781], ["Al", 0.1279, 0.7061, 0.7421], ["O", 0.3141, 0.4355, 0.907], ["Al", 0.12, 0.978, 0.7441], ["O", 0.1647, 0.3566, 0.9601], ["Al", 0.1046, 0.3324, 0.722], ["O", 0.1711, 0.4898, 0.8617], ["O", 0.3524, 0.6339, 0.7499], ["O", 0.6754, 0.1543, 0.9092], ["O", 0.0243, 0.4921, 0.962], ["O", 0.6678, 0.3395, 0.8431], ["Al", 0.427, 0.2723, 0.7425], ["O", 0.6861, 0.5473, 0.9148], ["O", 0.8353, 0.7267, 0.6583], ["Al", 0.2604, 0.6634, 0.8762], ["O", 0.3844, 0.0129, 0.6988], ["Si", 0.8605, 0.9377, 0.9376], ["Al", 0.3722, 0.839, 0.9357], ["Al", 0.9396, 0.6651, 0.7855], ["Al", 0.0968, 0.0949, 0.8594], ["Al", 0.1293, 0.5643, 0.6799], ["O", 0.4293, 0.2902, 0.7021], ["O", 0.5139, 0.9761, 0.9596], ["O", 0.6191, 0.7748, 0.6571], ["Al", 0.5145, 0.1741, 0.8286], ["O", 0.7946, 0.5942, 0.7593], ["O", 0.9313, 0.5757, 0.9196], ["O", 0.8332, 0.1909, 0.9615], ["O", 0.9976, 0.1638, 0.873], ["Al", 0.744, 0.0828, 0.8359], ["Al", 0.9968, 0.188, 0.6712], ["O", 0.9917, 0.1535, 0.7093], ["O", 0.1131, 0.9829, 0.7048], ["Al", 0.2731, 0.9471, 0.8774]]}, "definitions": "The barrier for holes is the channel's valence edge less the insulator's, and that for electrons is the insulator's conduction edge less the channel's. By our own rule, the glass's valence edge passes over one filled level for every 20 anions, which in oxides usually puts it 0.2 to 0.7 eV under the highest, and with nitrogen can put it further. Its conduction edge passes over up to as many empty levels that are spread over fewer than ten atoms.", "notes_on_the_results": {"known_limit": "Against 12 measured cases on GaN and SiC, ten of this method's conduction edges were within about 0.8 eV, as often high as low. MgO's was about 3 eV too low, and that of an oxide of Al and Ti 1.5 eV too high. So a change in the barrier for electrons between insulators was no better than predicting none. "}, "run_times": ["r²SCAN and HSE06 on the channel's crystal (4 atoms): 11 s on 16 vCPUs (Intel Xeon).", "melt, quench and vibrations of the glass with PET-MAD, 6 runs (125 atoms): 2,697 to 4,099 s each on 4 vCPUs (AMD EPYC).", "r²SCAN relaxation of the glass in the DFT code, 6 runs (125 atoms): 99 to 333 s each on 16 vCPUs (AMD EPYC, Intel Xeon).", "levels of the glass in the DFT code, once with HSE06 and twice with dielectric-dependent PBE0, 6 runs (125 atoms): 133 to 356 s each on 16 vCPUs (AMD EPYC, Intel Xeon).", "melt and quench of the insulator on the channel with PET-MAD, 10 runs (307 atoms): 721 to 2,432 s each on 16 vCPUs (AMD EPYC, Intel Xeon).", "r²SCAN relaxation of the stack in the DFT code, 10 runs (397 atoms): 259 to 775 s each on 16 vCPUs (AMD EPYC, Intel Xeon)."]}